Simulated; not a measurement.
{"formula": "CaYIr", "space_group": "C2/m", "property": "relaxed structure and formation energy", "method": {"name": "r²SCAN", "program": "our DFT code", "known_error": "On alloys and other crystals with few anions or none in our tests, it missed measured formation enthalpies by 0.05 eV per atom and volumes by 1.5% on average. Its competing phases and elements may have used any of our builds. Put on one zero, their energies agreed within 0.13 meV per atom in nine of ten, but about one magnetic run in fifty ended in another state."}, "notes": ["A learned potential took the relaxation's first steps, and DFT finished it. No distortion of lower symmetry was looked for, except any that an order of spins or orbitals brings, so the crystal may be unstable against one.", "The values with spin–orbit coupling rest on a further run, with no atom moved. All the others leave it out. In our tests on six compounds, our DFT code and VASP differed by 0.01 eV per atom on average in the coupling's effect on the formation energy.", "The hull is built from a list of measured and predicted phases of these elements, in the same method. Most of those were relaxed by a learned potential and then loosely by DFT, which in a few left the potential's cell as it was.", "In our tests the cohesive energies of 22 transition metals missed by 0.4 eV per atom on average, and a compound carries its elements' errors in proportion.", "The states at the Fermi level are averaged over about 0.1 eV.", "The formation energy is relative to fcc Ca, hcp Y (ferromagnetic in r²SCAN, unlike the real metal; the moments lower that metal by about 40 meV per Y atom) and fcc Ir.", "Our list of phases has no other structure of this formula, so none was compared."], "structure": {"cell": {"a": 11.946, "b": 4.099, "c": 8.126, "beta": 126.6}, "sites": [["Ca", "4i", 0.0767, 0, 0.365], ["Y", "4i", 0.3118, 0, 0.908], ["Ir", "4i", 0.3776, 0, 0.3145]], "relaxed_in": "r²SCAN", "before_relaxation": {"source": "a calculated one from the Alexandria database", "space_group": "C2/m", "cell": {"a": 11.894, "b": 4.123, "c": 8.131, "beta": 126.19}, "sites": [["Ca", "4i", 0.0783, 0, 0.365], ["Y", "4i", 0.3141, 0, 0.911], ["Ir", "4i", 0.3763, 0, 0.3141]]}}, "values": {"formation_energy_eV_per_atom": -0.556, "energy_above_hull_meV_per_atom": 62, "cohesive_energy_eV_per_atom": 5.0, "band_gap_eV": 0.0, "states_at_fermi_level_per_eV_per_atom": 0.61, "unenhanced_sommerfeld_coefficient_mJ_per_K2_per_mol_of_atoms": 1.45, "density_g_per_cm3": 6.68, "volume_Å3_per_atom": 26.62, "magnetic_order": "none", "formation_energy_with_spin_orbit_eV_per_atom": -0.532, "band_gap_with_spin_orbit_eV": 0.0, "states_at_fermi_level_with_spin_orbit_per_eV_per_atom": 0.64, "dimensions_of_bonding": 3, "is_polar": false, "nearest_neighbours_Å": {"Ir–Ir": 2.67, "Y–Ir": 2.78, "Ca–Ir": 2.98}, "neighbours": {"Ca": "5 Ir (2 at 2.98, 2 at 3.10 and 1 at 3.85 Å), 6 Y at 3.55 to 3.80 Å and 1 Ca at 3.60 Å", "Y": "3 Ir (2 at 2.78 and 1 at 2.90 Å), 2 Y at 3.35 Å and 6 Ca at 3.55 to 3.80 Å", "Ir": "1 Ir at 2.67 Å, 3 Y (2 at 2.78 and 1 at 2.90 Å) and 5 Ca (2 at 2.98, 2 at 3.10 and 1 at 3.85 Å)"}, "lowest_mixture_of_other_formulas": [{"formula": "Y4Ir3", "space_group": "R-3m", "share_of_atoms": 0.518, "formation_energy_eV_per_atom": -0.859, "structure_is_from": "Alexandria"}, {"formula": "Ca6YIr2", "space_group": "C2/c", "share_of_atoms": 0.333, "formation_energy_eV_per_atom": -0.37, "structure_is_from": "our own calculations"}, {"formula": "Ca3Ir", "space_group": "Pnma", "share_of_atoms": 0.148, "formation_energy_eV_per_atom": -0.327, "structure_is_from": "Alexandria"}], "energy_above_that_mixture_meV_per_atom": 62}, "notes_on_the_results": {"notes": ["No lower state came from starting with parallel spins."]}, "run_times": {"relaxation_and_ground_state": ["The learned potential PET-MAD, first guess at the structure, which DFT may not use (6 atoms): 12 s on 4 vCPUs (AMD EPYC).", "Our DFT code, r²SCAN single point, 5 runs (6 atoms): from 5 s (225 k-points, light settings) to 16 s (72 k-points, spin-polarised) on 4 vCPUs (AMD EPYC), summing to 55 s.", "Our DFT code, r²SCAN relaxation (6 atoms, 240 k-points, 7 steps): 12 s on 16 vCPUs (AMD EPYC).", "Our DFT code, r²SCAN single point with band energies (6 atoms, 300 k-points, bands at 377 k-points): 9 s on 16 vCPUs (AMD EPYC).", "Our DFT code, r²SCAN single point with density of states (6 atoms, 135 k-points, 1,080-point k-mesh for the density of states): 9 s on 16 vCPUs (Intel Xeon).", "Our DFT code, r²SCAN+SOC single point with density of states (6 atoms, 135 k-points, 1,080-point k-mesh for the density of states): 25 s on 16 vCPUs (AMD EPYC).", "Together these used 19 vCPU-minutes."]}}